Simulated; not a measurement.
{"formula": "Ba4Au3Ge20", "space_group": "Pm-3n", "property": "relaxed structure and ground state", "method": {"name": "revPBE+D3", "program": "dft", "in_general": "The crystal is relaxed with density functional theory in a plane-wave PAW code, using revPBE+D3, with spin. That is revPBE, a GGA functional, with the D3(BJ) correction for dispersion forces. DFT starts from a learned potential's guess (PET-MAD or PET-OMat) where that lies near the starting structure, and from the starting structure too where the guess goes far. A few collinear magnetic orders are tried wherever a moment survives, and the relaxation keeps the starting symmetry unless such an order lowers it. All this is at 0 K, for perfectly ordered crystals, without zero-point energy, spin–orbit coupling or a Hubbard U."}, "values": {"volume_Å3_per_atom": 23.32, "density_g_per_cm3": 6.84, "formation_energy_eV_per_atom": -0.34, "band_gap_eV": 0.0, "magnetic_order": "none"}, "structure": {"cell": {"a": 10.799}, "sites": [["Ba", "2a", 0, 0, 0], ["Ba", "6c", 0.25, 0, 0.5], ["Au", "6d", 0.25, 0.5, 0], ["Ge", "16i", 0.1831, 0.1831, 0.1831], ["Ge", "24k", 0, 0.1164, 0.3088]], "relaxed_in": "revPBE+D3", "starting_structure": "a calculated one from the Materials Project", "before_relaxation": {"space_group": "Pm-3n", "cell": {"a": 11.004}, "sites": [["Ba", "2a", 0, 0, 0], ["Ba", "6c", 0.25, 0, 0.5], ["Au", "6d", 0.25, 0.5, 0], ["Ge", "16i", 0.1831, 0.1831, 0.1831], ["Ge", "24k", 0, 0.1167, 0.3086]]}}, "notes_on_the_results": {"notes": ["Relaxed Ba₄Au₃Ge₂₀: space group Pm-3n, 54 atoms in the primitive cell, 23.32 Å³ per atom, 6.84 g/cm³", "Neighbours: Ba1 has 20 Ge (8 at 3.43 and 12 at 3.56 Å). Ba2 has 20 Ge (8 at 3.62, 8 at 4.02 and 4 at 4.19 Å) and 4 Au at 3.82 Å. Au has 4 Ge at 2.52 Å and 4 Ba at 3.82 Å. Ge1 has 4 Ge at 2.50 Å, 4 Ba (1 at 3.43 and 3 at 4.02 Å) and 3 Au at 4.02 Å [9 more Ge at 3.96 to 4.05 Å]. Ge2 has 3 Ge (2 at 2.50 and 1 at 2.51 Å), 1 Au at 2.52 Å and 4 Ba (1 at 3.56, 2 at 3.62 and 1 at 4.19 Å) [11 more Ge at 4.03 to 4.13 Å].", "Formation energy: −0.340 eV per atom, from bcc Ba (space group Im-3m), fcc Au (space group Fm-3m) and Ge (space group Fd-3m).", "Magnetism: no moments survive from a start with parallel spins.", "Band gap (revPBE+D3): none, so it is a metal. Its Fermi level lies about 0.2 eV below a gap of about 0.3 eV, with 2 holes between them for every 54 atoms. The density of states at the Fermi level, averaged over about 0.1 eV, is 0.28 per eV per atom."]}, "run_times": {"this_calculation": ["The learned potential PET-MAD, first guess at the structure, which DFT may not use (54 atoms): 13 s on 4 vCPUs (AMD EPYC).", "revPBE+D3 single point, 3 runs (54 atoms): from 19 s (3×3×3 k-mesh, spin-polarised) to 26 s (32 k-points, spin-polarised, light settings) on 16 vCPUs, summing to 71 s.", "revPBE+D3 single point (54 atoms, 32 k-points, light settings): 27 s on 4 vCPUs (AMD EPYC).", "revPBE+D3 relaxation (54 atoms, 32 k-points, 4 steps): 22 s on 16 vCPUs (Intel Xeon).", "revPBE+D3 single point with band energies, 2 runs (54 atoms, 54 k-points, bands at 19 k-points): 43 to 51 s each on 16 vCPUs (Intel Xeon).", "s-dftd3, D3 dispersion energies at several volumes (54 atoms): 1 s on 4 vCPUs (AMD EPYC).", "Together these used 53 vCPU-minutes."]}}